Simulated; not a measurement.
{"formula": "TbN", "space_group": "Fm-3m", "property": "relaxed structure and ground state", "method": {"name": "vdW-DF3-opt2", "program": "VASP 6.6.1", "in_general": "The crystal is relaxed with density functional theory in VASP, a plane-wave PAW code, using vdW-DF3-opt2, a nonlocal van der Waals functional, with spin. DFT starts from a learned potential's guess (PET-MAD or PET-OMat) where that lies near the starting structure, and from the starting structure too where the guess goes far. A few collinear magnetic orders are tried wherever a moment survives, and the relaxation keeps the starting symmetry unless such an order lowers it. All this is at 0 K, for perfectly ordered crystals, without zero-point energy, spin–orbit coupling or a Hubbard U. VASP gives the energies, forces and stresses, and our own optimiser moves the atoms and the cell, with the stress corrected for the finite cutoff.", "caveats": ["Holding 4f in the core can leave false steps in formation energy against La and Lu, which keep it in the valence. We haven't measured them in vdW-DF3-opt2. A frozen 4f shell overstates the lanthanides' contraction. In our r²SCAN tests against measured cells, insulators' volumes were typically 2% too large with Pr or Nd and 1 to 2% too small with Dy to Tm, against 0.5% too large with Y, La or Lu.", "Our PAW files hold the 4f electrons of Tb in the core, as those of a trivalent ion, so its 4f moments and levels are left out unless a method treats that shell by name."]}, "notes": ["Tb is calculated as trivalent, with its 4f electrons held in the core, so their moment and levels are left out.", "Holding 4f in the core can leave false steps in formation energy against La and Lu, which keep it in the valence. We haven't measured them in vdW-DF3-opt2. A frozen 4f shell overstates the lanthanides' contraction. In our r²SCAN tests against measured cells, insulators' volumes were typically 2% too large with Pr or Nd and 1 to 2% too small with Dy to Tm, against 0.5% too large with Y, La or Lu."], "values": {"volume_Å3_per_atom": 14.8, "density_g_per_cm3": 9.7, "formation_energy_eV_per_atom": -1.886, "band_gap_eV": 0.0, "magnetic_order_without_4f_moments": "none"}, "structure": {"cell": {"a": 4.911}, "sites": [["Tb", "4a", 0, 0, 0], ["N", "4b", 0.5, 0.5, 0.5]], "relaxed_in": "vdW-DF3-opt2", "starting_structure": "a measured one from the Crystallography Open Database", "before_relaxation": {"space_group": "Fm-3m", "cell": {"a": 4.933}, "sites": [["Tb", "4a", 0, 0, 0], ["N", "4b", 0.5, 0.5, 0.5]]}}, "measured": ["Measured at an unlisted temperature: a = 4.933 Å (Wyckoff, Crystal Structures, volume 1, 1963; COD 9008735). The relaxed volume is 1.3% smaller."], "notes_on_the_results": {"notes": ["Relaxed TbN: space group Fm-3m, 2 atoms in the primitive cell, 14.80 Å³ per atom, 9.70 g/cm³", "Neighbours: Tb has 6 N at 2.46 Å and 12 Tb at 3.47 Å [TbN₆ octahedron]. N has 6 Tb at 2.46 Å.", "Formation energy: −1.886 eV per atom, from hcp Tb (space group P6_3/mmc) and N₂ molecules.", "Magnetism: no moments. No lower state came from starting with parallel spins. Tb's 4f moment is left out, since its 4f electrons are held in the core.", "Band gap (vdW-DF3-opt2): none, as the valence and conduction bands overlap, by at least 0.04 eV. The density of states at the Fermi level, averaged over about 0.1 eV, is under 0.02 per eV per atom."]}, "run_times": {"this_calculation": ["VASP, vdW-DF3-opt2 single point, 3 runs (2 atoms, light settings): from 10 s (11×11×11 k-mesh) to 17 s (11×11×11 k-mesh, spin-polarised) on 16 vCPUs (Intel Xeon), summing to 39 s.", "The learned potential PET-OMat, finite-difference Hessian to precondition DFT's relaxation, 2 runs (2 atoms): 10 to 12 s each on 4 vCPUs (Intel Xeon).", "VASP, vdW-DF3-opt2 relaxation, 2 runs (2 atoms, 3 steps): 32 s (12×12×12 k-mesh) and 32 s (15×15×15 k-mesh) on 16 vCPUs (Intel Xeon).", "VASP, vdW-DF3-opt2 single point with band energies (2 atoms, 11×11×11 k-mesh, bands at 543 k-points): 39 s on 16 vCPUs (Intel Xeon).", "Together these used 39 vCPU-minutes."]}}